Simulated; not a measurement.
{"material": "amorphous SiO₂/largely crystalline HfO₂ with an oxide layer of 75% Al and 25% La", "family": "dipole layers between amorphous silica and largely crystalline hafnia", "design": {"dopant": "Al", "codopant": "La", "share": 25}, "added_cations_1e14_per_cm2": {"Al": 5.44, "La": 1.81}, "method": "Learned potentials made this structure. NEP89 quenched the two films, and PET-MAD relaxed them, and then, with every mass set to 25 u, melted the middle of the stack at 5000 K, held it at 3200 K for 4.5 ps, cooled it to 1400 K in 9 ps and then to 100 K, and relaxed it. r²SCAN at 500 eV (PAW, Γ point, dipole correction) then relaxed it for up to 12 steps, towards 0.12 eV/Å. Atoms tagged 0 stayed where the potentials put them, and those tagged 2 moved as one body. The undoped stacks' and crystalline oxides' values were calculated beforehand in the DFT code, with the same PAW files. A threshold shift is the vacuum step of a blank, which is the same stack with a layer of HfO₂, less this stack's.", "check_against_measurements": "This method missed its check: for six elements, differences between mean shifts were 0.32 V off, where 0.25 was allowed and predicting no change gives 0.44. That supports a large change's direction, and not its size. The other quantities are unchecked. Measured with Al alone, in other stacks: +40 mV for each 10¹⁴/cm² (Suarez-Segovia et al., IEEE Electron Device Letters), and +0.12 V for 0.56 nm of its oxide (Zheng et al., IEEE Transactions on Electron Devices, 2022).", "limits": "There is no silicon channel, gate metal or fixed charge, and the layer was put at the interface by hand. The potentials have no explicit long-range electrostatics. PET-MAD's energies favour large dipoles more than r²SCAN's do, so it probably exaggerates differences between layers. The slab's free faces can set its gap. The melt's height is fixed by an assumed volume for each oxide, which the added thickness mostly repeats.", "note": "This is one small glass. Its step scatters from glass to glass by 0.6 to 1.2 V, depending on the layer, so only the mean of many is a prediction. A state's shares are as the DFT code divides it among the atoms, and another division would give other shares.", "zero_of_the_shifts": "The blank only adds HfO₂ to HfO₂, which should shift nothing, yet its vacuum step lies 0.26 ± 0.05 V from that of the stack with no layer, for an unknown cause. So the zero of these shifts is unsure by about that much, and those from the blank were mostly more negative than the measured ones. This layer's mean shift is negative from the blank and positive from the stack with no layer, so the calculation doesn't show which way it moves a threshold.", "threshold_shift_of_all_cells_V": {"mean": -0.22, "standard_error": 0.081, "cells": 126, "mean_from_the_stack_with_no_layer": 0.052}, "r2SCAN": {"vacuum_step_hafnia_less_silica_eV": 0.422, "slab_gap_eV": 2.505, "highest_filled_state_shares": {"O": 0.95, "Si": 0.0, "Hf": 0.05, "Al": 0.0, "La": 0.0}, "lowest_empty_state_shares": {"O": 0.51, "Si": 0.49, "Hf": 0.0, "Al": 0.0, "La": 0.0}, "threshold_shift_V": -2.099, "largest_force_left_eV_per_angstrom": 0.093, "dopants": {"Al": {"effective_coordination_number": 4.09, "oxygen_bond_angstrom": 1.775, "share_of_its_oxygens_on_Si": 0.33, "share_of_its_oxygens_on_Hf": 0.5}, "La": {"effective_coordination_number": 4.03, "oxygen_bond_angstrom": 2.305, "share_of_its_oxygens_on_Si": 0.62, "share_of_its_oxygens_on_Hf": 0.12}}, "Si_O_Si_bridges": 41, "oxygens_on_one_Si": 13, "O_O_bonds": 0}, "structure_from_the_learned_potentials": {"cell_angstrom": [10.5, 10.5, 29.0], "elements": "O O O O Si O O Si Si Si O O Si O O O O Si Si O O O O O Si Si O Si O O O O O Si Si Si O Si Si Si Si O O O O O O Si O O O O O O O O O O Si Si Si O O Si O O Si O O O Si O O O Hf O O Hf O O O Hf O O Hf O Hf Hf O O O O Hf Hf Hf O O O Hf Hf O O O O O O O Hf Hf Hf Hf O O Hf Hf O O O O Hf O O Hf Hf O Hf O Hf O O O Hf O O O O O O Hf O O O O O O Al O O Al Al O La Al O Al O O O O O Al O O La", "tags": "01001011111001110110111010011010100000000111001001101010000100000110111021211212122221222112111221122222221111111222111112112112121212122222121111111111111111111111", "positions_angstrom": [[6.782, 2.084, 7.585], [8.7, 8.478, 10.926], [2.41, 1.189, 8.382], [6.141, 0.869, 5.345], [2.182, 7.985, 10.673], [6.708, 7.78, 6.613], [5.534, 7.209, 12.43], [0.918, 2.99, 11.741], [0.038, 5.562, 9.896], [9.068, 1.068, 11.928], [8.409, 5.2, 16.233], [4.824, 8.987, 5.466], [7.979, 6.825, 7.032], [3.853, 2.11, 14.705], [4.82, 5.435, 10.408], [1.096, 6.752, 10.377], [10.348, 5.186, 8.267], [2.597, 2.197, 9.553], [8.174, 7.363, 9.94], [9.706, 1.882, 7.987], [1.497, 1.903, 10.606], [5.788, 10.008, 12.344], [9.035, 5.98, 10.372], [5.014, 4.557, 7.782], [3.366, 1.835, 13.188], [10.426, 5.354, 6.651], [1.465, 5.712, 6.2], [9.341, 5.955, 15.103], [1.974, 9.168, 9.556], [2.702, 5.34, 8.477], [0.597, 4.29, 10.8], [10.083, 3.88, 6.095], [2.213, 2.994, 12.735], [9.359, 0.531, 8.822], [7.016, 2.098, 5.972], [4.957, 0.007, 6.073], [5.346, 5.989, 5.523], [6.513, 0.741, 8.442], [1.21, 9.049, 8.105], [5.143, 7.518, 6.133], [9.977, 2.309, 6.441], [6.527, 7.248, 9.978], [10.01, 2.415, 12.32], [9.128, 5.436, 13.6], [9.336, 6.486, 6.156], [7.905, 10.429, 8.46], [4.7, 1.905, 12.163], [2.366, 6.455, 7.35], [0.948, 1.643, 6.106], [2.692, 0.403, 13.071], [5.965, 0.98, 9.982], [7.331, 5.355, 7.221], [1.825, 8.422, 12.19], [8.602, 1.874, 5.632], [3.643, 3.334, 9.595], [1.222, 7.476, 7.896], [6.362, 3.542, 5.572], [3.753, 7.246, 6.996], [2.174, 0.802, 6.786], [5.211, 6.972, 10.901], [5.979, 4.816, 6.502], [10.334, 9.829, 8.381], [5.356, 10.391, 7.671], [4.13, 4.898, 9.098], [1.809, 9.721, 6.758], [3.78, 7.679, 10.502], [4.151, 1.721, 16.257], [3.577, 0.885, 5.966], [9.397, 0.915, 10.359], [5.476, 6.56, 16.807], [5.951, 0.937, 11.65], [8.545, 7.534, 8.351], [7.619, 5.696, 21.828], [7.459, 4.224, 18.247], [2.367, 6.816, 22.125], [2.473, 7.159, 19.979], [3.069, 2.356, 17.27], [9.369, 1.564, 22.126], [0.21, 2.683, 18.282], [7.617, 8.223, 21.636], [6.002, 2.087, 19.791], [4.117, 4.232, 23.225], [4.109, 2.975, 21.642], [5.868, 8.188, 23.588], [2.367, 1.567, 22.126], [9.239, 7.042, 19.971], [5.869, 6.814, 22.12], [4.117, 9.481, 23.223], [2.37, 5.382, 23.655], [9.438, 1.563, 20.136], [8.817, 2.167, 15.404], [0.614, 8.222, 21.639], [7.361, 8.275, 19.462], [0.507, 0.767, 19.062], [3.872, 2.774, 19.097], [5.871, 5.38, 23.649], [0.616, 2.973, 21.644], [9.755, 9.575, 19.309], [5.998, 0.546, 18.119], [5.869, 1.565, 22.125], [9.368, 2.937, 23.597], [2.365, 8.189, 23.594], [5.868, 0.129, 23.652], [2.369, 0.131, 23.653], [4.117, 0.45, 21.833], [7.617, 2.972, 21.641], [2.893, 6.253, 17.022], [8.92, 5.621, 18.357], [6.163, 4.67, 16.715], [0.8, 3.846, 19.667], [3.846, 9.362, 19.814], [4.067, 8.325, 18.19], [7.939, 1.271, 18.001], [0.618, 9.478, 23.224], [7.618, 9.477, 23.222], [9.369, 0.127, 23.653], [2.709, 4.499, 19.469], [1.861, 9.741, 19.576], [5.939, 6.958, 19.896], [7.932, 2.756, 19.515], [0.435, 5.622, 18.333], [7.618, 0.448, 21.835], [3.893, 6.165, 18.671], [4.831, 8.445, 16.292], [9.367, 8.186, 23.591], [0.545, 8.099, 19.443], [9.291, 4.338, 19.942], [7.62, 4.231, 23.221], [8.928, 9.798, 16.102], [9.367, 5.38, 23.651], [4.867, 4.425, 18.315], [0.618, 4.229, 23.228], [2.083, 1.968, 19.989], [5.867, 2.94, 23.593], [6.032, 9.755, 19.815], [0.618, 0.446, 21.834], [0.62, 5.695, 21.835], [2.367, 2.939, 23.598], [9.37, 6.814, 22.122], [4.109, 8.225, 21.639], [4.51, 0.098, 16.422], [4.117, 5.698, 21.834], [6.557, 9.194, 17.379], [0.688, 8.06, 17.344], [3.93, 8.653, 14.347], [2.401, 9.304, 13.672], [0.323, 0.434, 17.07], [6.057, 4.145, 14.891], [5.504, 8.645, 13.421], [1.209, 6.387, 16.897], [8.136, 7.398, 17.732], [7.912, 3.425, 13.939], [0.185, 9.361, 16.215], [0.398, 5.864, 15.492], [9.107, 1.015, 16.62], [5.566, 2.287, 16.918], [4.119, 0.66, 18.991], [9.402, 10.365, 12.867], [7.461, 1.582, 12.061], [8.92, 7.533, 15.086], [7.802, 8.442, 16.183], [6.421, 8.526, 14.939], [1.009, 9.084, 14.698], [9.836, 8.159, 12.892]]}, "structure_after_r2SCAN": {"cell_angstrom": [10.5, 10.5, 29.0], "elements": "O O O O Si O O Si Si Si O O Si O O O O Si Si O O O O O Si Si O Si O O O O O Si Si Si O Si Si Si Si O O O O O O Si O O O O O O O O O O Si Si Si O O Si O O Si O O O Si O O O Hf O O Hf O O O Hf O O Hf O Hf Hf O O O O Hf Hf Hf O O O Hf Hf O O O O O O O Hf Hf Hf Hf O O Hf Hf O O O O Hf O O Hf Hf O Hf O Hf O O O Hf O O O O O O Hf O O O O O O Al O O Al Al O La Al O Al O O O O O Al O O La", "tags": "01001011111001110110111010011010100000000111001001101010000100000110111021211212122221222112111221122222221111111222111112112112121212122222121111111111111111111111", "positions_angstrom": [[6.782, 2.084, 7.585], [8.631, 8.571, 10.853], [2.41, 1.189, 8.382], [6.141, 0.869, 5.345], [2.191, 8.055, 10.628], [6.708, 7.78, 6.613], [5.491, 7.38, 12.346], [0.875, 3.132, 11.655], [-0.008, 5.667, 9.872], [9.006, 1.259, 11.897], [8.42, 5.656, 16.034], [4.824, 8.987, 5.466], [7.979, 6.825, 7.032], [3.856, 2.57, 14.479], [4.833, 5.438, 10.407], [1.021, 6.89, 10.367], [10.348, 5.186, 8.267], [2.574, 2.221, 9.536], [8.127, 7.412, 9.926], [9.706, 1.882, 7.987], [1.399, 2.013, 10.526], [5.744, 10.205, 12.193], [8.978, 6.029, 10.34], [5.014, 4.557, 7.782], [3.387, 2.143, 13.018], [10.426, 5.354, 6.651], [1.465, 5.712, 6.2], [9.339, 6.402, 14.923], [2.015, 9.227, 9.503], [2.702, 5.34, 8.477], [0.572, 4.42, 10.732], [10.083, 3.88, 6.095], [2.214, 3.25, 12.551], [9.359, 0.531, 8.822], [7.016, 2.098, 5.972], [4.957, 0.007, 6.073], [5.346, 5.989, 5.523], [6.513, 0.741, 8.442], [1.21, 9.049, 8.105], [5.143, 7.518, 6.133], [9.977, 2.309, 6.441], [6.488, 7.262, 9.906], [9.972, 2.588, 12.245], [9.121, 5.896, 13.406], [9.336, 6.486, 6.156], [7.905, 10.429, 8.46], [4.728, 2.169, 12.013], [2.366, 6.455, 7.35], [0.948, 1.643, 6.106], [2.73, 0.704, 12.88], [5.942, 1.098, 9.912], [7.331, 5.355, 7.221], [1.905, 8.607, 12.106], [8.602, 1.874, 5.632], [3.641, 3.337, 9.559], [1.222, 7.476, 7.896], [6.362, 3.542, 5.572], [3.753, 7.246, 6.996], [2.174, 0.802, 6.786], [5.18, 7.009, 10.846], [5.979, 4.816, 6.502], [10.334, 9.829, 8.381], [5.356, 10.391, 7.671], [4.13, 4.898, 9.098], [1.809, 9.721, 6.758], [3.744, 7.646, 10.374], [4.112, 2.261, 16.047], [3.577, 0.885, 5.966], [9.366, 0.978, 10.342], [5.464, 7.109, 16.649], [5.94, 1.143, 11.56], [8.545, 7.534, 8.351], [7.548, 6.366, 21.547], [7.36, 4.875, 18.066], [2.296, 7.486, 21.844], [2.387, 7.802, 19.706], [3.012, 2.94, 17.004], [9.298, 2.234, 21.845], [0.145, 3.338, 17.967], [7.546, 8.893, 21.355], [5.951, 2.698, 19.529], [4.046, 4.902, 22.944], [4.038, 3.645, 21.36], [5.796, 8.858, 23.306], [2.296, 2.237, 21.845], [9.178, 7.693, 19.696], [5.798, 7.484, 21.838], [4.045, 10.151, 22.941], [2.299, 6.052, 23.373], [9.401, 2.213, 19.849], [8.625, 2.618, 15.014], [0.543, 8.892, 21.357], [7.284, 8.875, 19.176], [0.438, 1.417, 18.733], [3.823, 3.388, 18.842], [5.799, 6.05, 23.367], [0.544, 3.643, 21.362], [9.706, 10.231, 18.976], [5.972, 1.131, 17.874], [5.797, 2.235, 21.843], [9.297, 3.607, 23.315], [2.294, 8.859, 23.313], [5.796, 0.799, 23.37], [2.297, 0.801, 23.371], [4.046, 1.12, 21.551], [7.546, 3.642, 21.359], [2.891, 6.968, 16.783], [8.89, 6.212, 18.132], [6.106, 5.215, 16.491], [0.75, 4.466, 19.385], [3.776, 10.039, 19.57], [4.048, 8.954, 17.997], [7.892, 1.893, 17.696], [0.546, 10.148, 22.942], [7.547, 10.147, 22.94], [9.297, 0.797, 23.372], [2.658, 5.136, 19.198], [1.796, 10.401, 19.268], [5.852, 7.572, 19.625], [7.875, 3.376, 19.25], [0.401, 6.24, 18.065], [7.547, 1.118, 21.553], [3.856, 6.779, 18.473], [4.795, 8.949, 16.129], [9.296, 8.856, 23.31], [0.489, 8.758, 19.181], [9.249, 4.955, 19.696], [7.548, 4.901, 22.94], [8.872, 10.32, 15.843], [9.295, 6.05, 23.369], [4.789, 5.018, 18.06], [0.547, 4.899, 22.946], [2.004, 2.617, 19.7], [5.795, 3.61, 23.311], [5.973, 10.378, 19.555], [0.547, 1.116, 21.552], [0.548, 6.365, 21.553], [2.295, 3.609, 23.317], [9.298, 7.484, 21.84], [4.038, 8.895, 21.357], [4.498, 0.649, 16.201], [4.045, 6.368, 21.552], [6.537, 9.764, 17.155], [0.635, 8.664, 17.089], [3.918, 8.982, 14.19], [2.417, 9.628, 13.516], [0.245, 1.058, 16.728], [6.024, 4.77, 14.626], [5.484, 8.868, 13.28], [1.196, 7.008, 16.65], [8.079, 7.952, 17.472], [7.756, 3.94, 13.601], [0.13, 9.941, 15.958], [0.416, 6.402, 15.245], [9.0, 1.558, 16.294], [5.511, 2.891, 16.675], [4.072, 1.298, 18.707], [9.286, 10.553, 12.835], [7.423, 1.818, 11.956], [8.898, 7.981, 14.886], [7.777, 8.95, 15.949], [6.404, 8.929, 14.762], [1.001, 9.539, 14.498], [9.91, 8.398, 12.76]]}, "run_times": ["melt and quench of 2 cells with the learned potential PET-MAD, 64 runs (164 atoms): 3,128 to 5,920 s each on 4 vCPUs (AMD EPYC).", "r²SCAN relaxation, 128 runs (164 atoms): 128 to 1,549 s each on 16 vCPUs (AMD EPYC, Intel Xeon).", "HSE06 single point, 4 runs (164 atoms): 584 to 747 s each on 16 vCPUs (Intel Xeon)."]}